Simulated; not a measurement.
{"property": "XPS core-level shifts at a defect", "host": "bixbyite In₂O₃", "formula": "In2O3", "space_group": "Ia-3", "defect": "Hf on a site of In next to an interstitial O", "symbol": "Hf_In–O_i(-1)", "charge": -1, "series": ["Core-level shifts of Hf in bixbyite In₂O₃", "Core-level shifts of the host's atoms around a guest on a site of In next to an interstitial O in bixbyite In₂O₃"], "method": "Every value is calculated by DFT, and not measured, in the plane-wave PAW program VASP 6.6.1. The cell has 160 sites, on a lattice from r²SCAN in our DFT code, with one mean-value k-point, a cutoff of 410 eV and the PAW files Hf_sv_GW, In_d and O. The start is the lowest state of this charge in an earlier search of many sites, shapes and spins, in r²SCAN and HSE06. Its relaxation is in the meta-GGA r²SCAN, as a closed shell. That state's bonds, charges and core levels are used to choose at most three atoms, within 5.5 Å of the defect. On that structure, r²SCAN, the screened hybrid HSE06 and the GGA PBEsol give each one's binding energy as the difference of two total energies (ΔSCF), without and with a whole core hole. Its electron leaves the cell, the valence electrons relax, and the atoms and the other core electrons are held. The hole has no spin, and there is no spin–orbit coupling. Such an energy holds a constant of the PAW file, so only its shift is given, from a reference in the same supercell. Our own code aligns each cell with the perfect one by its far atoms' core levels, and takes out the potential of a charged defect's images, as Kumagai and Oba's point charges (Phys. Rev. B 89, 195205) in the crystal's calculated static permittivity. Bader charges are from critic2, with the smooth valence density summed in the whole density's basins, so they can differ from all-electron ones. The warm-ups start from neutral atoms' density, which in a charged cell draws a harmless warning from VASP's mixer (BRMIX).", "definitions": "A positive shift is to a higher binding energy. It's that between two peaks of one sample, with one Fermi level, in the limit of few defects. A defect that moves the Fermi level also moves all the peaks together, which isn't counted. A charged defect's own potential is counted, with no screening by free carriers or by a nearby defect of the other sign. The initial-state part is from the Kohn–Sham core level in the ground state, and the screening part is the rest, which is negative where the electrons screen the hole better than at the reference. The final state is the one that an SCF with a closed shell reached, and there are no satellites, widths or intensities. Few atoms lie beside a dilute defect, so a shift doesn't show that its peak could be seen. A small v is a vacancy.", "lab_check": "This method missed its lab check, whose mark was a mean miss of 25%. On 36 shifts of a host's atom with one or two known bonds changed, r²SCAN's mean miss was 0.63 eV, or 56% of the measured shifts' mean size (59% in HSE06 and 52% in PBEsol). Of the 34 that were measured at 0.3 eV or more, it gave 33 the right sign and 1 almost no shift, but it gave the smaller shift of Si–H in silicon the wrong sign. All are lines of O, C, Si, Ge or As, so no metal's line was checked, and none was measured at a lone defect in a bulk crystal. They are of the same bond at a surface, at an interface or in a film, where its strain, screening and charge differ. Our shift was too large in 13 of the 14 where our defect was charged (mostly O–H), and too small in 15 of the 22 where it was neutral. On 6 shifts between two forms of a guest, mostly in heavily doped or implanted samples, r²SCAN's mean miss was 2.55 eV (89%), with every sign right. Most of that miss is from two shifts in SiO₂ between forms of opposite charge, which it made about 2.5 times too large.", "known_error": "In our tests in r²SCAN, a cell about twice as large moved 35 shifts at 16 charged defects by a mean 0.02 eV (1.5% of their mean size) and at most 0.08, and 12 shifts at 6 neutral ones by a mean 0.04 eV (6%) and at most 0.15, at a deep defect in silicon. A cutoff of 600 eV with harder PAW files for the light elements moved 20 shifts by a mean 0.01 eV (0.7%). Like atoms' core levels in the perfect cells differ by up to 0.04 eV, and mostly by under 0.01, so a shift of under 0.1 eV means little. Searching 61 defects again, with three times the random moves, found a lower state at 7 of their 183 stable charges (4%).", "notes": ["In our tests on a few gas molecules, this PAW file for Hf, with its frozen core, made Hf 4f shifts from the HfO₂ molecule's line about 0.3 eV (19%) larger than all-electron ΔSCF's in PySCF."], "lines": [{"line": "Hf 4f", "atom": "Hf2", "which": "the defect's own Hf", "neighbours_in_r²SCAN": "7 O at 2.02 to 2.34 Å", "Bader_charge_in_r²SCAN_e": 2.63, "against": "the line of Hf_In(+1) in the same crystal", "shift_eV": {"r²SCAN": -1.09, "HSE06": -1.13, "PBEsol": -1.02}, "agreement_between_methods": "The three methods agree on the sign. They span 0.11 eV, or 10% of their mean size.", "parts_in_r²SCAN_eV": {"initial_state": -1.08, "screening": -0.01}, "alignment_and_images_included_in_r²SCAN_eV": -0.52, "reference_sites_in_r²SCAN": [{"neighbours": "6 O at 2.06 to 2.17 Å", "Bader_charge_e": 2.62}]}, {"line": "O 1s", "atom": "O1", "which": "part of the defect itself, on no site of O's own or sharing one", "neighbours_in_r²SCAN": "1 Hf at 2.02 Å, 3 In at 2.14 to 2.38 Å and 4 O at 2.46 to 2.58 Å", "Bader_charge_in_r²SCAN_e": -1.27, "against": "the line of O in the perfect crystal", "shift_eV": {"r²SCAN": -1.45, "HSE06": -1.47, "PBEsol": -1.33}, "agreement_between_methods": "The three methods agree on the sign. They span 0.14 eV, or 10% of their mean size.", "parts_in_r²SCAN_eV": {"initial_state": -1.63, "screening": 0.18}, "alignment_and_images_included_in_r²SCAN_eV": -0.24, "reference_sites_in_r²SCAN": [{"neighbours": "4 In at 2.13 to 2.23 Å", "Bader_charge_e": -1.29}]}, {"line": "In 3d", "atom": "In5", "which": "of the In at and around the defect, the one with the largest initial-state shift, which is on or near a site of its own, 2.1 Å from the nearest part of the defect", "neighbours_in_r²SCAN": "7 O at 2.14 to 2.59 Å", "Bader_charge_in_r²SCAN_e": 1.96, "against": "the line of In on the same kind of site in the perfect crystal", "shift_eV": {"r²SCAN": -0.56, "HSE06": -0.58, "PBEsol": -0.54}, "shift_from_the_mean_line_of_all_its_sites_eV": {"r²SCAN": -0.55, "HSE06": -0.57, "PBEsol": -0.53}, "agreement_between_methods": "The three methods agree on the sign. They span 0.04 eV, or 7% of their mean size.", "parts_in_r²SCAN_eV": {"initial_state": -0.56, "screening": 0.0}, "alignment_and_images_included_in_r²SCAN_eV": -0.23, "reference_sites_in_r²SCAN": [{"share": 0.25, "neighbours": "6 O at 2.18 Å", "Bader_charge_e": 1.94, "shift_from_the_mean_eV": -0.04}, {"is_this_atom's": true, "share": 0.75, "neighbours": "6 O at 2.13 to 2.23 Å", "Bader_charge_e": 1.93, "shift_from_the_mean_eV": 0.01}]}], "structure_in_r²SCAN": {"shape": "One O lies between the sites, with 1 Hf at 2.02 Å, 3 In at 2.14 to 2.38 Å and 6 O at 2.46 to 2.67 Å. One Hf lies on a 6-fold site of In, with 7 O at 2.02 to 2.34 Å. Those two atoms are 2.02 Å apart. The site of In that holds Hf is of kind 2 of 2, which has 6 O at 2.13 to 2.23 Å in the perfect crystal.", "largest_force_eV_per_Å": 0.03, "triplet_above_the_closed_shell_at_this_structure_and_k_point_eV": 2.04, "nearest_and_most_shifted_atoms": {"columns": "atom, x, y and z (Å from the defect's middle), Bader charge (e), and initial-state shift (eV; Hf 4f, In 3d and O 1s) from its own site in the perfect crystal, or for one of the defect's own atoms from its reference", "rows": ["O1 -0.422 0.651 -0.650 -1.27 -1.63", "Hf2 0.422 -0.650 0.650 +2.63 -1.08", "O3 1.952 0.632 0.129 -1.30 -1.01", "O4 -0.470 0.750 1.928 -1.31 -0.53", "In5 0.801 2.074 -1.683 +1.96 -0.56", "O6 -1.080 -1.711 -0.500 -1.29 -0.68", "In7 -1.860 -0.287 -2.008 +1.97 -0.50", "O8 1.672 -1.944 -0.599 -1.33 -0.35", "O9 -0.628 -1.919 2.158 -1.32 -0.36", "O10 2.054 -1.470 2.115 -1.31 -0.44", "In11 -1.852 2.022 0.670 +1.96 -0.18", "O12 -0.614 1.312 -3.104 -1.28 -0.88", "O13 -0.651 3.284 -0.662 -1.28 -0.57", "O14 -3.089 0.682 -0.542 -1.28 -0.54", "In15 0.183 -2.981 -1.732 +1.93 -0.29", "O16 2.113 0.728 -2.857 -1.29 -0.25"]}, "references": {"Hf_In(+1)": "One Hf lies on a 6-fold site of In, with 6 O at 2.06 to 2.17 Å. The site of In that holds Hf is of kind 2 of 2, which has 6 O at 2.13 to 2.23 Å in the perfect crystal."}, "primitive_cell_Å": ["5.0785 5.0785 5.0785", "5.0785 -5.0785 -5.0785", "-5.0785 5.0785 -5.0785"], "supercell_matrix": [[-1, 1, 0], [-1, -1, -2], [-1, -2, -1]], "nearest_image_Å": 14.4}, "run_times": ["r²SCAN relaxation in VASP, with core levels and a triplet's single point, 2 runs (160 to 161 atoms): 981 to 1,254 s each on 16 vCPUs (AMD EPYC, Intel Xeon).", "r²SCAN relaxation of the perfect cell in VASP, with core levels and Bader charges (160 atoms): 545 s on 16 vCPUs (AMD EPYC).", "r²SCAN single point in VASP, and its Bader charges in critic2, 3 runs (160 to 161 atoms): 578 to 965 s each on 16 vCPUs (AMD EPYC).", "r²SCAN single points without a core hole and with each, in VASP, from a semilocal warm-up, 4 runs (160 to 161 atoms): 545 to 3,238 s each on 16 vCPUs (AMD EPYC).", "HSE06 single point without a core hole, in VASP, from a semilocal warm-up, 3 runs (160 to 161 atoms): 1,614 to 2,681 s each on 16 vCPUs (AMD EPYC, Intel Xeon).", "HSE06 single point with a core hole, in VASP, from a semilocal warm-up, 7 runs (160 to 161 atoms): 1,408 to 2,764 s each on 16 vCPUs (AMD EPYC, Intel Xeon).", "PBEsol single points without a core hole and with each, in VASP, from a semilocal warm-up, 4 runs (160 to 161 atoms): 446 to 1,126 s each on 16 vCPUs (AMD EPYC).", "PBEsol single point without a core hole, in VASP, from a semilocal warm-up (160 atoms): 215 s on 16 vCPUs (AMD EPYC)."]}